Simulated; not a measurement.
{"formula": "La2PdAu3Ge4", "space_group": "P4mm", "property": "electric field gradients and quadrupole couplings", "method": {"name": "r²SCAN", "program": "our DFT code", "known_error": "These runs use's own PAW data, which differ from the ground state's."}, "notes": ["The gradients are for atoms at rest. Vzz is the tensor's principal value of largest size. A coupling is the size of eQVzz/h, for the isotope's tabulated quadrupole moment Q (Stone, IAEA, INDC(NDS)-0833, 2021). A site's number counts its element's sites in the structure's order.", "Spin–orbit coupling is left out, which can move the gradients at and beside Au. In our tests it moved some heavy elements' by next to nothing, and Bi's in Bi₂Se₃ by over half."], "caution": "Some of these results are doubtful; see the notes after them.", "structure": {"cell": {"a": 4.459, "c": 10.365}, "sites": [["La", "1a", 0, 0, 0], ["La", "1b", 0.5, 0.5, 0.4947], ["Pd", "1a", 0, 0, 0.3634], ["Au", "1b", 0.5, 0.5, 0.1179], ["Au", "2c", 0.5, 0, 0.743], ["Ge", "1a", 0, 0, 0.6016], ["Ge", "1b", 0.5, 0.5, 0.8771], ["Ge", "2c", 0.5, 0, 0.2515]], "relaxed_in": "r²SCAN", "starting_structure": "a calculated one, made by putting other elements into a structure from the Materials Project or the Crystallography Open Database and relaxing it with the learned potential PET-OMat"}, "values": {"sites": {"La1": {"Vzz_1e21_V_per_m2": 2.36, "asymmetry": 0.0, "isotope": "139La", "quadrupole_coupling_size_MHz": 11.8, "highest_NQR_line_MHz": 2.52}, "La2": {"Vzz_1e21_V_per_m2": 3.38, "asymmetry": 0.0, "isotope": "139La", "quadrupole_coupling_size_MHz": 16.9, "highest_NQR_line_MHz": 3.61}, "Pd": {"Vzz_1e21_V_per_m2": -0.51, "asymmetry": 0.0, "isotope": "105Pd", "quadrupole_coupling_size_MHz": 8.19, "highest_NQR_line_MHz": 2.46}, "Au1": {"Vzz_1e21_V_per_m2": -3.94, "asymmetry": 0.0, "Vzz_axis": "along c (towards a neighbouring Ge)", "isotope": "197Au", "quadrupole_coupling_size_MHz": 52.1, "highest_NQR_line_MHz": 26.1}, "Au2": {"Vzz_1e21_V_per_m2": -12.3, "asymmetry": 0.13, "Vzz_axis": "along c", "isotope": "197Au", "quadrupole_coupling_size_MHz": 162, "highest_NQR_line_MHz": 81.4}, "Ge1": {"Vzz_1e21_V_per_m2": null}, "Ge2": {"Vzz_1e21_V_per_m2": 1.29, "asymmetry": 0.0, "isotope": "73Ge", "quadrupole_coupling_size_MHz": 6.11, "highest_NQR_line_MHz": 1.02}, "Ge3": {"Vzz_1e21_V_per_m2": 8.55, "asymmetry": 0.93, "isotope": "73Ge", "quadrupole_coupling_size_MHz": 40.5, "highest_NQR_line_MHz": 6.25}}}, "ground_state": {"method": "r²SCAN", "program": "our DFT code", "energy_above_hull_meV_per_atom": 0, "magnetic_order": "none"}, "notes_on_the_results": {"notes": ["In 10²¹ V/m², Vzz comes out as −0.23 (asymmetry 0.00) at Ge1. That isn't given as a value, since it changes much with the k-points.", "At Au1, a coarser mesh of k-points changes the gradient by 6%.", "By Löwdin's projections in our DFT code, Au1's d orbitals hold 9.50 electrons, and dxy + dx²−y² − (dxz + dyz)/2 − dz² is +0.02, with z along the axis of Vzz; Au2's d orbitals hold 9.59 electrons, and dxy + dx²−y² − (dxz + dyz)/2 − dz² is +0.03, with z along the axis of Vzz. These counts move charge from anions to cations, so they compare only between sites with like neighbours, and to about 0.03 electron. A positive imbalance makes Vzz more positive, but uneven p orbitals, which aren't counted, often outweigh it.", "The gradient at Pd is what is left of large parts that cancel. In our repeats of gradients over 0.3 × 10²¹ V/m² that passed our other checks, our DFT code's and VASP's sizes differed by over a quarter at 3 of 36 sites of Pd.", "The gradient at Au1 and Au2 is less sure than the known error says. Those of linear gold(I) were 11 to 38% too small, and those of square-planar gold(III) up to 1.9 mm/s off, most of all where the measured one is near zero.", "At La1, La2, Pd, Ge2 and Ge3, a coarser mesh of k-points may change the gradient by up to a quarter, or by 0.04 × 10²¹ V/m² where it is small.", "Where the asymmetry is near 1, Vzz's sign and axis say little."]}, "run_times": {"this_property": ["Our DFT code, r²SCAN single point with electric field gradients (10 atoms, 1,960 k-points): 2.5 min on 4 vCPUs (Intel Xeon).", "Our DFT code, r²SCAN single point with electric field gradients on a coarser k-mesh as a check (10 atoms, 968 k-points): 61 s on 4 vCPUs (Intel Xeon).", "Our DFT code, r²SCAN single point (10 atoms, 432 k-points): 46 s on 4 vCPUs (AMD EPYC).", "Together these used 17 vCPU-minutes."]}}